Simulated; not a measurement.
{"formula": "NaBaP3O9·3H2O", "space_group": "P-1", "property": "elastic stiffness", "method": {"name": "r²SCAN, from the stresses under strains of about 1% with the atoms relaxed, at 0 K", "program": "dft", "known_error": "In our tests of r²SCAN on semiconductors and insulators without moments, the bulk modulus was typically 6% from the measured one (167 crystals), and the shear modulus 4%, mostly too high (57)."}, "notes": ["The constants are the independent ones, in Voigt's notation, with x along a and y in the plane of a and b.", "The first three moduli are a polycrystal's, as Hill's means of Reuss's and Voigt's bounds, and they give the sound speeds and the Debye temperature. The hydrostatic bulk modulus is a single crystal's, in the limit of zero pressure. The minimum conductivity is Cahill's estimate of what vibrations alone would carry in the same solid fully disordered, at high temperature, and isn't the crystal's.", "An elastically stable crystal can still have unstable vibrations.", "The remaining notes are on the crystal's structure and ground state.", "The gap in r²SCAN is typically 20 to 30% too narrow, by our tests."], "structure": {"cell": {"a": 7.011, "b": 8.984, "c": 9.997, "alpha": 63.15, "beta": 83.9, "gamma": 75.66}, "sites": [["Na", "2i", 0.2077, 0.3706, 0.1281], ["Ba", "2i", 0.0452, 0.2412, 0.8018], ["H", "2i", 0.2107, 0.3336, 0.4665], ["H", "2i", 0.2921, 0.9723, 0.3459], ["H", "2i", 0.2738, 1.0149, 0.1358], ["H", "2i", 0.3258, 0.9124, 0.0387], ["H", "2i", 0.3962, 0.3586, 0.5156], ["H", "2i", 0.4841, 0.036, 0.2701], ["P", "2i", 0.1489, 0.6969, 0.5845], ["P", "2i", 0.2135, 0.7753, 0.8237], ["P", "2i", 0.456, 0.4738, 0.8023], ["O", "2i", 0.0043, 0.4029, 0.3364], ["O", "2i", 0.0675, 0.6907, 0.9335], ["O", "2i", 0.1455, 0.7923, 0.419], ["O", "2i", 0.1527, 0.8259, 0.6546], ["O", "2i", 0.2189, 0.9817, 0.0691], ["O", "2i", 0.2654, 0.927, 0.8206], ["O", "2i", 0.2908, 0.2991, 0.5542], ["O", "2i", 0.3276, 0.577, 0.2077], ["O", "2i", 0.3407, 0.0671, 0.2664], ["O", "2i", 0.3384, 0.3476, 0.9003], ["O", "2i", 0.3666, 0.5712, 0.633], ["O", "2i", 0.4176, 0.6336, 0.8445]], "relaxed_in": "r²SCAN", "starting_structure": "a measured one from the Crystallography Open Database"}, "values": {"bulk_modulus_GPa": 30.2, "shear_modulus_GPa": 15.1, "young_modulus_GPa": 38.8, "poisson_ratio": 0.29, "elastically_stable": true, "elastic_constants_GPa": {"C11": 62.1, "C12": 18.5, "C13": 20.0, "C22": 63.1, "C23": 16.5, "C33": 51.6, "C44": 13.1, "C55": 14.7, "C66": 12.2, "C14": -1.8, "C15": -6.7, "C16": 5.9, "C24": 2.2, "C25": -3.1, "C26": 0.1, "C34": 2.5, "C35": -2.1, "C36": 5.9, "C45": 1.8, "C46": -1.8, "C56": 1.0}, "density_g_per_cm3": 2.75, "hydrostatic_bulk_modulus_GPa": 28.6, "bulk_modulus_bounds_GPa": [28.6, 31.9], "shear_modulus_bounds_GPa": [14.1, 16.1], "universal_anisotropy_index": 0.84, "bulk_over_shear_modulus": 2.0, "young_moduli_along_x_y_z_GPa": [47.9, 54.3, 40.8], "linear_compressibilities_along_x_y_z_per_TPa": [10.9, 9.65, 14.4], "longitudinal_sound_speed_km_per_s": 4.28, "transverse_sound_speed_km_per_s": 2.34, "mean_sound_speed_km_per_s": 2.61, "debye_temperature_K": 341, "minimum_lattice_thermal_conductivity_W_per_m_K": 0.96}, "measured": ["Measured: density 2.771 g/cm³ (single crystal, X-ray density)."], "ground_state": {"method": "r²SCAN", "program": "dft", "energy_above_hull_meV_per_atom": 35, "magnetic_order": "none"}, "run_times": {"this_property": ["r²SCAN relaxation in a fixed cell for the elastic constants, 13 runs (46 atoms, 36 k-points): from 27 s (5 steps) to 81 s (10 steps) on 16 vCPUs, summing to 12 min."]}}